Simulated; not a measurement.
{"formula": "SrScNi10", "space_group": "Pmmm", "property": "magnetocrystalline anisotropy and orbital moments", "method": {"name": "r²SCAN with spin–orbit coupling, in the projected form, by second variation, summed by tetrahedra, without the spins' canting", "program": "dft", "known_error": "On 20 ferromagnetic metals in our tests, given their measured structures and orders, it had the measured easy direction for 16 and the anisotropy constant within a factor of two for 10, but another order can reverse its sign. r²SCAN has no unique form for spins that can tilt. On 60 random magnets with small cells, in the DFT code but with smearing, older PAW data and coarser k-meshes, the spin–orbit part in its multicollinear form, which we trust less, differed from the projected form's by a median of 21%, and had the other sign for 6."}, "notes": ["The anisotropy field is 2K/M, the magnetic hardness is √(K/μ₀M²), and the bound on the energy product is for a coercivity as large as that field.", "The anisotropy is for 0 K, and includes the dipolar energy. We haven't tested the orbital moments against measurements.", "An element's sites are numbered as they come in the structure.", "The remaining notes are on the crystal's structure and ground state.", "r²SCAN can give a metal moments that are too large, or that the real one lacks, and can choose the wrong order."], "values": {"anisotropy_constant_MJ_per_m3": 0.6, "anisotropy_energy_meV_per_magnetic_atom": 0.06, "easy_axis": "a", "hard_axis": "c", "direction_is_clear_of_the_k_point_error": true, "anisotropy_field_T": 4.8, "magnetic_hardness_parameter": 2.77, "bound_on_the_energy_product_kJ_per_m3": 19, "spin_magnetisation_T": 0.31, "orbital_moments_μB": {"spins along a": {"Sr": -0.002, "Sc": -0.006, "Ni1": 0.036, "Ni2": 0.052, "Ni3": 0.032, "Ni4": 0.035, "Ni5": 0.043}, "spins along b": {"Sr": -0.001, "Sc": -0.004, "Ni1": 0.028, "Ni2": 0.05, "Ni3": 0.043, "Ni4": 0.036, "Ni5": 0.037}}}, "structure": {"cell": {"a": 3.913, "b": 4.843, "c": 8.435}, "sites": [["Sr", "1a", 0, 0, 0], ["Sc", "1g", 0, 0.5, 0.5], ["Ni", "1d", 0.5, 0, 0.5], ["Ni", "1f", 0.5, 0.5, 0], ["Ni", "2q", 0, 0, 0.3454], ["Ni", "2r", 0, 0.5, 0.1855], ["Ni", "4v", 0.5, 0.2562, 0.262]], "relaxed_in": "r²SCAN", "starting_structure": "a calculated one from the Alexandria database"}, "ground_state": {"method": "r²SCAN", "program": "dft", "energy_above_hull_meV_per_atom": 32, "magnetic_order": "ferromagnetic"}, "notes_on_the_results": {"notes": ["Spin–orbit coupling is added to the collinear state by second variation. In r²SCAN the spin moments within atomic spheres are Sr −0.04, Sc −0.13, Ni1 0.54, Ni2 0.59, Ni3 0.45, Ni4 0.49, Ni5 0.55 μB.", "The easiest direction is a. Spins along b cost 0.060 meV per magnetic atom more, and along c, the hardest, 0.075. The barrier between the first two is K = 0.60 MJ/m³, to within about 0.03 from the k-points and how they are summed.", "In meV per magnetic atom, the energy along b less that along a is made of +0.055 from spin–orbit coupling in second variation with smearing, +0.003 from removing the smearing and +0.001 from the dipolar fields between the atoms (without a sample's shape). Half the change in each element's spin–orbit energy is Sr +0.001, Sc +0.000, Ni +0.053. That splits what two elements cause together equally between them, and would add up to the first part if second order were exact.", "Orbital moments are means over a site's atoms, projected on orthogonalised (Löwdin) atomic orbitals, in second variation, and positive where parallel to the atom's spin.", "The dipolar part is summed over the spin density of the run without spin–orbit coupling. It leaves out each atom's field on itself, taking an atom to be all the points that lie nearest to it.", "In its projected form, r²SCAN sees the spin density only along the direction that is being tested, so a tilt of the spins away from that direction has no exchange field. Symmetry lets the spins cant when they lie along some of these directions. The projected form leaves out the energy of that canting, which can exceed the whole anisotropy, and reverse its sign.", "The finest k-mesh has 2,048 points. The directions' energies are summed on it by tetrahedra, which have no smearing but converge more slowly with the k-mesh. The density, the spin and orbital moments and the elements' shares have a Gaussian smearing of 0.1 eV. The PAW data and the cutoff, of 528 eV, are the defaults of the DFT code."]}, "run_times": {"this_property": ["r²SCAN single point (12 atoms, 256 k-points, spin-polarised): 31 s on 8 vCPUs (Intel Xeon).", "NumPy and SciPy, dipolar sum over the spin density: 6 s on 8 vCPUs (Intel Xeon).", "r²SCAN single point with force-theorem magnetic anisotropy, continued from the converged state (12 atoms, 256 k-points, 2,048-point k-mesh for the non-self-consistent bands, spin-polarised): 7.1 min on 8 vCPUs (Intel Xeon).", "Together these used 62 vCPU-minutes."]}}